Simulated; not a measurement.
{"formula": "FeTiF6", "space_group": "Immm", "property": "relaxed structure and formation energy", "method": {"name": "r²SCAN+U (U = 2.5 eV on Fe and 1.4 eV on Ti)", "program": "dft", "known_error": "On oxides and halides with a U in our tests, it missed measured formation enthalpies by 0.03 eV per atom and volumes by 1% on average. Its competing phases and elements may have used any of our builds. Put on one zero, their energies agreed within 0.13 meV per atom in nine of ten, but about one magnetic run in fifty ended in another state."}, "notes": ["A learned potential took the relaxation's first steps, and DFT finished it. No distortion of lower symmetry was looked for, except any that an order of spins or orbitals brings, so the crystal may be unstable against one.", "The hull is built from a list of measured and predicted phases of these elements, in the same method. Most of those were relaxed by a learned potential and then loosely by DFT, which in a few left the potential's cell as it was.", "The energies of the metals with a U, and of O₂, F₂ and Cl₂, each have a shift that is fitted to measured formation enthalpies.", "In our tests on fluorides of Cr and Co, the method favoured the metal's higher valence by about 0.2 eV per metal atom, which bears on the energy above the hull.", "A label such as F1 counts that element's sites, in the structure's order.", "The formation energy is relative to Fe's fitted energy, Ti's fitted energy and F₂'s fitted energy.", "Its gap is called direct or indirect in the zone of the magnetic cell, which is twice as large as the crystal's primitive cell and folds its bands.", "In our tests on five chlorides and bromides, the gap in r²SCAN with a U was up to 1.5 eV too narrow. We have tested no fluoride, whose gap may be several eV too narrow.", "r²SCAN+U can choose the wrong magnetic order, or give one to a crystal that really has none.", "With a U, an order of the d orbitals can distort a crystal far more than it really does."], "caution": "Some of these results are doubtful; see the notes after them.", "values": {"formation_energy_eV_per_atom": -3.232, "energy_above_hull_meV_per_atom": 7, "band_gap_eV": 1.5, "gap_is_direct": true, "least_direct_gap_eV": 1.5, "density_g_per_cm3": 2.98, "volume_Å3_per_atom": 15.15, "magnetic_order": "antiferromagnetic", "kind_of_order_is_decided_in_this_method": true, "net_moment_μB_per_formula_unit": 0.0, "dimensions_of_bonding": 3, "is_polar": false, "nearest_neighbours_Å": {"Ti–F": 1.87, "Fe–F": 2.04}, "neighbours": {"Fe": "6 F (4 at 2.04 and 2 at 2.08 Å) [FeF₆ octahedron]", "Ti": "6 F (2 at 1.87 and 4 at 1.88 Å) [TiF₆ octahedron]", "F1": "1 Ti at 1.87 Å and 1 Fe at 2.08 Å (Ti–F–Fe 180°)", "F2": "1 Ti at 1.88 Å and 1 Fe at 2.04 Å (Ti–F–Fe 179°)"}, "shortest_distances_of_other_pairs_Å": {"Fe–Ti": 3.92}, "lowest_mixture_of_other_formulas": [{"formula": "TiF4", "space_group": "Pnma", "share_of_atoms": 0.625, "formation_energy_eV_per_atom": -3.579, "structure_is_from": "the Materials Project"}, {"formula": "FeF2", "space_group": "P4_2/mnm", "share_of_atoms": 0.375, "formation_energy_eV_per_atom": -2.537, "structure_is_from": "the Materials Project"}], "energy_above_that_mixture_meV_per_atom": -43}, "structure": {"cell": {"a": 5.475, "b": 5.612, "c": 7.887}, "sites": [["Fe", "2a", 0, 0, 0], ["Ti", "2c", 0.5, 0.5, 0], ["F", "4i", 0, 0, 0.2633], ["F", "8n", 0.2578, 0.2634, 0]], "relaxed_in": "r²SCAN+U (U = 2.5 eV on Fe and 1.4 eV on Ti)", "before_relaxation": {"source": "a guess, made by putting other elements into a known structure and scaling its cell", "space_group": "Fm-3m", "cell": {"a": 7.88}, "sites": [["Fe", "4a", 0, 0, 0], ["Ti", "4b", 0.5, 0.5, 0.5], ["F", "24e", 0.2531, 0, 0]]}}, "notes_on_the_results": {"notes": ["The crystal's relaxation began in space group Fm-3m with 8 atoms in the primitive cell, and didn't keep that symmetry.", "Through its 6 F, Fe shares corners with 6 Ti. Through its 6 F, Ti shares corners with 6 Fe.", "The crystal lies 7 meV per atom above another structure of this formula, one from our own calculations in space group P-1. That structure has a formation energy of −3.239 eV per atom and 13.5 Å³ per atom, and is listed with 8 atoms in its primitive cell. On its own mesh of k-points, that structure's gap is 1.5 eV in r²SCAN+U (a full calculation may find another magnetic order, and a gap that differs by about 1 eV).", "Occupations of the d shells' natural orbitals, out of 1 for each spin, with U = 2.5 eV on Fe and 1.4 eV on Ti: Fe, majority 1.00 × 3, 0.99 × 2 and minority 0.97, 0.08, 0.07, 0.03 × 2; Ti, 0.25, 0.24, 0.17, 0.16, 0.15 in both spins.", "The electrons with a U may settle in several states, and this is the lowest that a search found in this cell. The orbitals with a U have less symmetry than the starting structure, and the atoms were free to follow."]}, "run_times": {"relaxation_and_ground_state": ["The learned potential PET-OMat, first guess at the structure, which DFT may not use (8 atoms): 10 s on 4 vCPUs (Intel Xeon).", "r²SCAN+U single point (8 atoms, 4×4×4 k-mesh, spin-polarised): 9 s on 4 vCPUs (AMD EPYC).", "r²SCAN+U search for the lowest filling of the orbitals, 3 runs (spin-polarised, light settings): from 10 s (16 atoms, 15 k-points) to 44 s (8 atoms, 3×3×3 k-mesh) on 4 vCPUs (AMD EPYC), summing to 92 s.", "r²SCAN+U single point, 15 runs: from 3 s (8 atoms, 72 k-points, light settings) to 15 s (16 atoms, 64 k-points, spin-polarised, light settings) on 4 vCPUs (AMD EPYC), summing to 2.2 min.", "r²SCAN+U relaxation, 3 runs (8 atoms, spin-polarised): from 11 s (72 k-points, 3 steps) to 15 s (4×4×4 k-mesh, 5 steps) on 4 vCPUs (AMD EPYC), summing to 40 s.", "r²SCAN+U relaxation, 3 runs (spin-polarised, 2 steps): from 10 s (8 atoms, 384 k-points) to 23 s (16 atoms, 192 k-points) on 16 vCPUs (AMD EPYC), summing to 46 s.", "r²SCAN+U single point with band energies, 2 runs (16 atoms, 192 k-points, spin-polarised): 23 s (bands at 39 k-points) and 25 s (bands at 90 k-points) on 16 vCPUs (AMD EPYC).", "Together these used 44 vCPU-minutes."]}}